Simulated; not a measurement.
{"formula": "K4CaU3O12", "space_group": "Im-3m", "property": "orbital make-up of the electronic states", "method": {"name": "r²SCAN, with Löwdin's projections of the states", "program": "our DFT code", "known_error": "In our tests on 61 crystals, our DFT code and VASP agreed within 0.05 eV on a centre and 1 point on a share nine times in ten, but another choice of orbitals often changes a share by 10 to 60% of itself, and typically moves a centre by 0.1 eV, or by 0.3 for an early metal's d and 0.7 for a metal's p."}, "notes": ["Our DFT code projects the states on free atoms' orbitals, made orthogonal by Löwdin's method, and our own script averages over energy, so counts and shares are approximate.", "A shell's centre is the mean energy of the middle 80% of its filled states, over all its element's atoms, and its marks are the means around their 10% and 90% points. Its count includes its share of the bonds, so a formally empty shell has one too.", "What a shell has below the lowest energy that is counted, as in the 2s bands of N, O and F, is left out, so its count can be short.", "Energies are from the valence-band top, and states are counted down to −12 eV, or −17 for K 3p. A shell may have gaps between its marks, so its centre is a mean and needn't be a level. Weight in a distant band can pull a mark far out, and the centre too.", "In reality the 5f states of U are much changed by spin–orbit coupling and by correlation, which are left out, so their figures are only a rough guide.", "The shares of the highest filled and the lowest empty state are means over any states that are degenerate with them. Those within 0.3 eV can differ, since a flatter band nearby can outweigh that state.", "The rest of the states lies in shells that aren't named, such as most elements' outer s, or in no orbital, as between the atoms. Most metals' empty p shells aren't projected on, so their neighbours' counts and shares take in part of that weight.", "The empty d shell of Ca is projected on for the shares, and not for the counts.", "The d shells of Ca and U are wide enough to take in part of the neighbours' states, so their weight in the filled states can be too high.", "The remaining notes are on the crystal's structure and ground state.", "Where empty 5f levels set the gap, that in r²SCAN can be far narrower than a hybrid functional's, and we haven't tested it against measurement.", "With spin–orbit coupling a gap in r²SCAN is usually too narrow, so it needn't be nearer the real one than the gap without."], "values": {"filled_shells": {"K 3p": {"electrons_per_atom": 6.0, "centre_eV": -11.85, "lower_mark_eV": -11.9, "upper_mark_eV": -11.8}, "U 6d": {"electrons_per_atom": 1.8, "centre_eV": -2.97, "lower_mark_eV": -3.9, "upper_mark_eV": -1.8}, "U 5f": {"electrons_per_atom": 2.5, "centre_eV": -1.7, "lower_mark_eV": -2.6, "upper_mark_eV": -0.4}, "O 2p": {"electrons_per_atom": 4.7, "centre_eV": -1.87, "lower_mark_eV": -3.3, "upper_mark_eV": -0.4}}, "shares_within_0.3_eV_of_the_valence_band_top_percent": {"O 2p": 82, "U 5f": 10, "Ca 3d": 1, "the rest": 8}, "shares_within_0.3_eV_of_the_conduction_band_bottom_percent": {"U 5f": 99}, "shares_of_the_highest_filled_state_percent": {"O 2p": 79, "U 5f": 10, "the rest": 11}, "shares_of_the_lowest_empty_state_percent": {"U 5f": 100}}, "structure": {"cell": {"a": 8.602}, "sites": [["K", "8c", 0.25, 0.25, 0.25], ["Ca", "2a", 0, 0, 0], ["U", "6b", 0, 0.5, 0.5], ["O", "12d", 0.25, 0, 0.5], ["O", "12e", 0.2734, 0, 0]], "relaxed_in": "r²SCAN", "starting_structure": "a measured one from the Crystallography Open Database"}, "ground_state": {"method": "r²SCAN", "program": "our DFT code", "energy_above_hull_meV_per_atom": 0, "magnetic_order": "none"}, "notes_on_the_results": {"notes": ["The highest energy at which K 3p holds most of the states is −11.78 eV, and the next band begins 7.60 eV above that."]}, "run_times": {"this_property": ["Our DFT code, r²SCAN single point with density of states, 2 runs (20 atoms, 4×4×4 k-mesh, 9×9×9 k-mesh for the density of states): 14 to 15 s each on 16 vCPUs (AMD EPYC).", "Of these, the runs added for the analysis of the shells (methods run: r²SCAN) used 4.0 vCPU-minutes.", "Of these, the runs added for the analysis of the band edges (methods run: r²SCAN) used 3.7 vCPU-minutes.", "A calculation may also rest on runs that weren't added for it."]}}